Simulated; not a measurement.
{"formula": "CrIrAl5", "space_group": "P4/mmm", "property": "magnetocrystalline anisotropy and orbital moments", "method": {"name": "r²SCAN with spin–orbit coupling, in the projected form, by second variation, summed by tetrahedra", "program": "dft", "known_error": "On 20 ferromagnetic metals in our tests, given their measured structures and orders, it had the measured easy direction for 16 and the anisotropy constant within a factor of two for 10, but another order can reverse its sign. r²SCAN has no unique form for spins that can tilt. On 60 random magnets with small cells, in the DFT code but with smearing, older PAW data and coarser k-meshes, the spin–orbit part in its multicollinear form, which we trust less, differed from the projected form's by a median of 21%, and had the other sign for 6. In the projected form, second variation came within 10% of self-consistent runs for 56 of the 58 of those that had both."}, "notes": ["The anisotropy field is 2K/M, the magnetic hardness is √(K/μ₀M²), and the bound on the energy product is for a coercivity as large as that field.", "With so heavy an element, second variation can be a third off a self-consistent result.", "The anisotropy is for 0 K, and includes the dipolar energy. We haven't tested the orbital moments against measurements.", "An element's sites are numbered as they come in the structure.", "The remaining notes are on the crystal's structure and ground state.", "r²SCAN puts the magnetic metals Cr, Fe and Co too low in energy beside many of their compounds, so one that has been made can seem unstable, most of all where that element is among its competing phases.", "r²SCAN can give a metal moments that are too large, or that the real one lacks, and can choose the wrong order."], "caution": "The crystal's structure or ground state is in some doubt; see the notes after the results.", "structure": {"cell": {"a": 4.192, "c": 6.339}, "sites": [["Cr", "1a", 0, 0, 0], ["Ir", "1b", 0, 0, 0.5], ["Al", "1c", 0.5, 0.5, 0], ["Al", "4i", 0, 0.5, 0.2846]], "relaxed_in": "r²SCAN", "starting_structure": "a calculated one from the Alexandria database"}, "values": {"anisotropy_constant_MJ_per_m3": 2.7, "anisotropy_energy_meV_per_magnetic_atom": 1.9, "easy_axis": "c", "direction_is_clear_of_the_k_point_error": true, "anisotropy_field_T": 20, "magnetic_hardness_parameter": 5.31, "bound_on_the_energy_product_kJ_per_m3": 24, "spin_magnetisation_T": 0.35, "orbital_moments_μB": {"spins along c": {"Cr": 0.015, "Ir": 0.015, "Al1": -0.001, "Al2": -0.002}, "spins along a": {"Cr": 0.01, "Ir": 0.005, "Al1": -0.004, "Al2": -0.002}}}, "ground_state": {"method": "r²SCAN", "program": "dft", "energy_above_hull_meV_per_atom": 81, "magnetic_order": "ferromagnetic", "kind_of_order_is_decided_in_this_method": false}, "notes_on_the_results": {"notes": ["Spin–orbit coupling is added to the collinear state by second variation. In r²SCAN the spin moments within atomic spheres are Cr 3.27, Ir 0.06, Al1 −0.04, Al2 −0.04 μB.", "The easy axis is c. Spins at right angles to it, along a, cost 1.88 meV per magnetic atom more, so K = 2.70 MJ/m³, to within about 0.08 from the k-points and how they are summed.", "In meV per magnetic atom, the energy along a less that along c is made of +1.91 from spin–orbit coupling in second variation with smearing, −0.01 from removing the smearing and −0.02 from the dipolar fields between the atoms (without a sample's shape). Half the change in each element's spin–orbit energy is Cr −0.30, Ir +2.01, Al −0.01. That splits what two elements cause together equally between them, and would add up to the first part if second order were exact.", "Orbital moments are means over a site's atoms, projected on orthogonalised (Löwdin) atomic orbitals, in second variation, and positive where parallel to the atom's spin.", "The dipolar part is summed over the spin density of the run without spin–orbit coupling. It leaves out each atom's field on itself, taking an atom to be all the points that lie nearest to it.", "In its projected form, r²SCAN sees the spin density only along the direction that is being tested, so a tilt of the spins away from that direction has no exchange field.", "The finest k-mesh has 11,664 points. The directions' energies are summed on it by tetrahedra, which have no smearing but converge more slowly with the k-mesh. The density, the spin and orbital moments and the elements' shares have a Gaussian smearing of 0.1 eV. The PAW data and the cutoff, of 627 eV, are the defaults of the DFT code.", "The remaining notes are on the crystal's structure and ground state.", "The magnetic order is undecided, since the lowest states are too close to rank with confidence."]}, "run_times": {"this_property": ["r²SCAN single point (7 atoms, 432 k-points, spin-polarised): 18 s on 4 vCPUs (Intel Xeon).", "NumPy and SciPy, dipolar sum over the spin density: 4 s on 4 vCPUs (Intel Xeon).", "r²SCAN single point with force-theorem magnetic anisotropy, continued from the converged state, 2 runs (7 atoms, 432 k-points, spin-polarised): 1.8 min (3,456-point k-mesh for the non-self-consistent bands) and 4.3 min (11,664-point k-mesh for the non-self-consistent bands) on 4 vCPUs (Intel Xeon).", "Together these used 26 vCPU-minutes."]}}